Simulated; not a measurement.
{"formula": "KLuMgTe3", "space_group": "Cmcm", "property": "relaxed structure and formation energy", "method": {"name": "r²SCAN+rVV10", "program": "dft"}, "notes": ["A learned potential took the relaxation's first steps, and DFT finished it. No distortion of lower symmetry was looked for, except any that an order of spins or orbitals brings, so the crystal may be unstable against one.", "The values with spin–orbit coupling rest on a further run, with no atom moved. All the others leave it out.", "The hull is built from a list of measured and predicted phases of these elements, in the same method. Most of those were relaxed by a learned potential and then loosely by DFT, which in a few left the potential's cell as it was.", "A label such as Te1 counts that element's sites, in the structure's order.", "The formation energy is relative to bcc K, hcp Lu (ferromagnetic in r²SCAN+rVV10, unlike the real metal; the moments lower that metal by about 25 meV per Lu atom), hcp Mg and trigonal Te.", "Our list of phases has no other structure of this formula, so none was compared.", "The gap in r²SCAN+rVV10 is typically 20 to 30% too narrow, by our tests.", "With spin–orbit coupling a gap in r²SCAN+rVV10 is usually too narrow, so it needn't be nearer the real one than the gap without."], "values": {"formation_energy_eV_per_atom": -1.361, "energy_above_hull_meV_per_atom": 31, "cohesive_energy_eV_per_atom": 3.83, "band_gap_eV": 2.0, "gap_is_direct": false, "least_direct_gap_eV": 2.03, "density_g_per_cm3": 5.21, "volume_Å3_per_atom": 32.99, "magnetic_order": "none", "formation_energy_with_spin_orbit_eV_per_atom": -1.352, "band_gap_with_spin_orbit_eV": 1.75, "least_direct_gap_with_spin_orbit_eV": 1.82, "dimensions_of_bonding": 3, "is_polar": false, "nearest_neighbours_Å": {"Mg–Te": 2.73, "Lu–Te": 3.05, "K–Te": 3.53}, "neighbours": {"K": "8 Te (2 at 3.53, 4 at 3.68 and 2 at 3.95 Å)", "Lu": "6 Te (4 at 3.05 and 2 at 3.11 Å) [LuTe₆ octahedron, angles 87 to 93°]", "Mg": "4 Te (2 at 2.73 and 2 at 2.77 Å) [MgTe₄ tetrahedron, angles 105 to 115°]", "Te1": "2 Mg at 2.77 Å (105° apart), 2 Lu at 3.11 Å and 2 K at 3.53 Å", "Te2": "1 Mg at 2.73 Å, 2 Lu at 3.05 Å and 3 K (2 at 3.68 and 1 at 3.95 Å)"}, "shortest_distances_of_other_pairs_Å": {"Lu–Mg": 3.68, "K–Mg": 3.98}, "lowest_mixture_of_other_formulas": [{"formula": "KLuTe2", "space_group": "R-3m", "share_of_atoms": 0.667, "formation_energy_eV_per_atom": -1.574, "structure_is_by_analogy": true}, {"formula": "MgTe", "space_group": "P6_3mc", "share_of_atoms": 0.333, "formation_energy_eV_per_atom": -1.029, "structure_is_from": "the Materials Project"}], "energy_above_that_mixture_meV_per_atom": 31}, "structure": {"cell": {"a": 4.413, "b": 15.486, "c": 11.585}, "sites": [["K", "4c", 0, 0.2494, 0.25], ["Lu", "4a", 0, 0, 0], ["Mg", "4c", 0, 0.5355, 0.25], ["Te", "4c", 0, 0.927, 0.25], ["Te", "8f", 0, 0.3694, 0.5514]], "relaxed_in": "r²SCAN+rVV10", "before_relaxation": {"source": "a calculated one from the Open Quantum Materials Database", "space_group": "Cmcm", "cell": {"a": 4.445, "b": 16.083, "c": 11.675}, "sites": [["K", "4c", 0, 0.2483, 0.25], ["Lu", "4a", 0, 0, 0], ["Mg", "4c", 0, 0.534, 0.25], ["Te", "4c", 0, 0.928, 0.25], ["Te", "8f", 0, 0.3736, 0.5517]]}}, "notes_on_the_results": {"notes": ["Through its 6 Te, Lu shares edges with 2 Lu and 4 Mg, and corners with 2 Lu (Lu–Te–Lu 137°). Through its 4 Te, Mg shares edges with 4 Lu, and corners with 2 Mg (Mg–Te–Mg 105°). That count leaves out K.", "No moments survive from a start with parallel spins.", "The band gap is indirect, from Γ to the zone-boundary point k = (0, 1, 0). The least direct gap lies at the zone-boundary point k = (0, 1, 0). Here k is in the reciprocal axes of the conventional cell."], "on_the_method": {"known_error": "On compounds with a large volume per atom in our tests, it missed measured formation enthalpies by 0.06 eV per atom and volumes by 1.7% on average. Its competing phases and elements may have used any of our builds. Put on one zero, their energies agreed within 0.13 meV per atom in nine of ten, but about one magnetic run in fifty ended in another state."}}, "run_times": {"relaxation_and_ground_state": ["The learned potential PET-MAD, first guess at the structure, which DFT may not use (12 atoms): 14 s on 4 vCPUs (AMD EPYC).", "r²SCAN+rVV10 single point, 3 runs (12 atoms): from 9 s (20 k-points) to 30 s (24 k-points, spin-polarised) on 4 vCPUs (Intel Xeon), summing to 67 s.", "r²SCAN+rVV10 relaxation (12 atoms, 24 k-points, 6 steps): 40 s on 4 vCPUs (Intel Xeon).", "r²SCAN+rVV10 single point with band energies (12 atoms, 24 k-points, bands at 49 k-points): 13 s on 16 vCPUs (Intel Xeon).", "r²SCAN+rVV10 single point with band energies (12 atoms, 24 k-points, bands at 8 k-points): 13 s on 4 vCPUs (Intel Xeon).", "r²SCAN+rVV10+SOC single point with band energies, 2 runs (12 atoms, 20 k-points): 16 s (bands at 8 k-points) and 26 s (with a search for the band edges over many further k-points) on 16 vCPUs (Intel Xeon).", "Together these used 24 vCPU-minutes."]}}